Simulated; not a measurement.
{"formula": "Ti6AuSb2", "space_group": "P-62m", "property": "Mössbauer parameters", "of": {"nucleus": "197Au"}, "method": {"name": "r²SCAN", "program": "dft", "known_error": "Those of linear gold(I) were 11 to 38% too small, and those of square-planar gold(III) up to 1.9 mm/s off, most of all where the measured one is near zero."}, "notes": ["Spin–orbit coupling is left out, which can move the gradients at and beside Au and Sb. In our tests it moved some heavy elements' by next to nothing, and Bi's in Bi₂Se₃ by over half.", "The line was fitted to shifts from −1.47 to +2.45 mm/s, so one outside that range may be further off."], "structure": {"cell": {"a": 7.322, "c": 3.56}, "sites": [["Ti", "3f", 0.4042, 0, 0], ["Ti", "3g", 0.744, 0, 0.5], ["Au", "1a", 0, 0, 0], ["Sb", "2d", "1/3", "2/3", 0.5]], "relaxed_in": "r²SCAN", "starting_structure": "a calculated one from the Open Quantum Materials Database"}, "values": {"sites": {"Au": {"isomer_shift_mm_per_s": null, "quadrupole_splitting_mm_per_s": 1.67, "Vzz_1e21_V_per_m2": 15.7, "asymmetry": 0, "Vzz_axis": "along c"}}}, "ground_state": {"method": "r²SCAN", "program": "dft", "energy_above_hull_meV_per_atom": 56, "magnetic_order": "none"}, "notes_on_the_results": {"notes": ["The parameters are for atoms at rest. Velocities are for the γ ray of 77.3 keV. The splitting has the sign of eQVzz, for the ground level's tabulated quadrupole moment Q of +547 mb (Stone, IAEA, INDC(NDS)-0833, 2021).", "At Au the isomer shift comes out as +7.83 mm/s.", "By Löwdin's projections in the DFT code, Au's d orbitals hold 9.38 electrons, and dxy + dx²−y² − (dxz + dyz)/2 − dz² is +0.02, with z along the axis of Vzz. These counts move charge from anions to cations, so they compare only between sites with like neighbours, and to about 0.03 electron. A positive imbalance makes Vzz more positive, but uneven p orbitals, which aren't counted, often outweigh it.", "The isomer shift is against a source in Pt, from the density at the nucleus by a straight line that is fitted to the measured shifts of 12 sites. It misses those by nearly a fifth of their range, so the shift isn't given as a value."]}, "run_times": {"this_property": ["r²SCAN single point with electric field gradients (9 atoms, 2,783 k-points): 2.0 min on 4 vCPUs (Intel Xeon).", "r²SCAN single point with electric field gradients on a coarser k-mesh as a check (9 atoms, 1,458 k-points): 48 s on 4 vCPUs (Intel Xeon).", "r²SCAN single point (9 atoms, 686 k-points): 34 s on 4 vCPUs (AMD EPYC).", "Together these used 13 vCPU-minutes."]}}